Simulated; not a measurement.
{"formula": "LuFe2Si2", "space_group": "I4/mmm", "property": "relaxed structure and formation energy", "method": {"name": "r²SCAN", "program": "dft", "known_error": "On magnetic metals in our tests, it missed measured formation enthalpies by 0.08 eV per atom and volumes by 2% on average. Its competing phases and elements may have used one too. Put on one zero, their energies agreed within 0.13 meV per atom in nine of ten, but about one magnetic run in fifty ended in another state."}, "notes": ["A learned potential took the relaxation's first steps, and DFT finished it. No distortion of lower symmetry was looked for, except any that an order of spins or orbitals brings, so the crystal may be unstable against one.", "The hull is built from a list of measured and predicted phases of these elements, in the same method. Most of those were relaxed by a learned potential and then loosely by DFT, which in a few left the potential's cell as it was.", "In our tests the cohesive energies of 22 transition metals missed by 0.4 eV per atom on average, and a compound carries its elements' errors in proportion.", "The states at the Fermi level are averaged over about 0.1 eV.", "The formation energy is relative to hcp Lu (ferromagnetic in r²SCAN, unlike the real metal; the moments lower it by about 25 meV per atom), ferromagnetic bcc Fe and diamond Si.", "r²SCAN puts the magnetic metals Cr, Fe and Co too low in energy beside many of their compounds, so one that has been made can seem unstable, most of all where that element is among its competing phases. In our tests, the formation energies of CoSb, Co₂P, Zr₂Co, HfCo₂, FeGe, FeSi and Cr₃Si lay about 0.1 to 0.2 eV per atom above measured ones, but those of Pt's alloys with Cr or Fe (CrPt₃, FePt, FePt₃ and Fe₃Pt) lay about as far below.", "r²SCAN can give a metal moments that are too large, or that the real one lacks, and can choose the wrong order."], "caution": "Some of these results are doubtful; see the notes after them.", "values": {"formation_energy_eV_per_atom": -0.559, "energy_above_hull_meV_per_atom": 0, "cohesive_energy_eV_per_atom": 5.16, "band_gap_eV": 0.0, "states_at_fermi_level_per_eV_per_atom": 0.3, "unenhanced_sommerfeld_coefficient_mJ_per_K2_per_mol_of_atoms": 0.7, "density_g_per_cm3": 7.61, "volume_Å3_per_atom": 14.96, "magnetic_order": "ferromagnetic", "kind_of_order_is_decided_in_this_method": true, "net_moment_μB_per_formula_unit": 4.94, "dimensions_of_bonding": 3, "is_polar": false, "nearest_neighbours_Å": {"Si–Si": 2.34, "Fe–Si": 2.38, "Lu–Si": 2.92}, "neighbours": {"Lu": "8 Si at 2.92 Å and 8 Fe at 3.22 Å", "Fe": "4 Si at 2.38 Å, 4 Fe at 2.68 Å and 4 Lu at 3.22 Å", "Si": "1 Si at 2.34 Å, 4 Fe at 2.38 Å and 4 Lu at 2.92 Å"}, "shortest_distances_of_other_pairs_Å": {"Lu–Lu": 3.79}, "lowest_mixture_of_other_formulas": [{"formula": "LuFe3Si2", "space_group": "P6/mmm", "share_of_atoms": 0.6, "formation_energy_eV_per_atom": -0.473, "structure_is_from": "Alexandria"}, {"formula": "Lu2Fe3Si5", "space_group": "P4/mnc", "share_of_atoms": 0.333, "formation_energy_eV_per_atom": -0.552, "structure_is_from": "the Materials Project"}, {"formula": "LuSi", "space_group": "Cmcm", "share_of_atoms": 0.067, "formation_energy_eV_per_atom": -0.848, "structure_is_from": "the Materials Project"}], "energy_above_that_mixture_meV_per_atom": -35}, "structure": {"cell": {"a": 3.788, "c": 10.427}, "sites": [["Lu", "2a", 0, 0, 0], ["Fe", "4d", 0, 0.5, 0.25], ["Si", "4e", 0, 0, 0.388]], "relaxed_in": "r²SCAN", "before_relaxation": {"source": "a calculated one from the Materials Project", "space_group": "I4/mmm", "cell": {"a": 3.841, "c": 9.727}, "sites": [["Lu", "2a", 0, 0, 0], ["Fe", "4d", 0, 0.5, 0.25], ["Si", "4e", 0, 0, 0.3738]]}}, "notes_on_the_results": {"notes": ["Learned potentials relaxed some other structures of this formula and put them higher, and DFT didn't calculate them, so one may still be lower."]}, "run_times": {"relaxation_and_ground_state": ["r²SCAN single point, 21 runs: from 6 s (5 atoms, 600 k-points, light settings) to 31 s (10 atoms, 588 k-points, spin-polarised) on 4 vCPUs, summing to 4.7 min.", "r²SCAN single point, 3 runs (10 atoms, spin-polarised): from 6 s (300 k-points, light settings) to 12 s (640 k-points) on 16 vCPUs (AMD EPYC), summing to 24 s.", "r²SCAN relaxation, 2 runs (5 atoms, 512 k-points, spin-polarised, 7 steps): 21 to 22 s each on 4 vCPUs (AMD EPYC).", "r²SCAN relaxation, 3 runs (10 atoms, 256 k-points, spin-polarised): from 14 s (8 steps) to 15 s (7 steps) on 16 vCPUs (AMD EPYC), summing to 43 s.", "r²SCAN single point (5 atoms, 600 k-points, spin-polarised, light settings): 26 s on 4 vCPUs (AMD EPYC).", "r²SCAN single point with band energies (5 atoms, 1,200 k-points, bands at 284 k-points, spin-polarised): 10 s on 16 vCPUs (AMD EPYC).", "Together these used 44 vCPU-minutes."]}}